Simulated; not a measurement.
{"formula": "BaW2O6(TeO3)", "space_group": "Pnma", "property": "band gap", "method": {"name": "HSE06, without phonons or spin–orbit coupling, but for the values that name the coupling", "program": "dft"}, "notes": ["HSE06's band edges were sought on its k-mesh, at points where the ground state's bands lie at or near their edges, and where its own levels pointed to a narrower gap. So a place that symmetry doesn't fix is usually taken from those bands, and is only rough.", "The change that spin–orbit coupling makes to the gap is from HSE06 made self-consistent with it.", "HSE06's band edges weren't searched for again with the coupling, so its gap with that may really be narrower.", "Coordinates of k are in the reciprocal axes of the conventional cell."], "caution": "The crystal's structure or ground state is in some doubt; see the notes after the results.", "structure": {"cell": {"a": 14.033, "b": 5.594, "c": 9.883}, "sites": [["Ba", "4c", 0.1071, 0.25, 0.0579], ["W", "4c", 0.1721, 0.25, 0.4512], ["W", "4c", 0.4796, 0.25, 0.7702], ["Te", "4c", 0.3681, 0.25, 0.2007], ["O", "4c", 0.0694, 0.25, 0.5691], ["O", "4c", 0.2442, 0.25, 0.2749], ["O", "4c", 0.441, 0.25, 0.5984], ["O", "8d", 0.0825, 0.0016, 0.8078], ["O", "8d", 0.087, 0.002, 0.332], ["O", "8d", 0.2348, 0.0094, 0.5209]], "relaxed_in": "r²SCAN", "starting_structure": "a calculated one from the Materials Cloud three-dimensional crystals database, as copied in the data set Massive Atomic Diversity"}, "values": {"band_gap_eV": 4.26, "gap_type": "indirect, but nearly direct", "valence_top_at": "near k = (0, 0.23, 0)", "conduction_bottom_at": "Γ", "least_direct_gap_eV": 4.29, "least_direct_gap_at": "near k = (0, 0.23, 0)", "band_gap_with_spin_orbit_eV": 4.15, "gap_type_with_spin_orbit": "indirect", "least_direct_gap_with_spin_orbit_eV": 4.21}, "ground_state": {"method": "r²SCAN", "program": "dft", "energy_above_hull_meV_per_atom": 0, "band_gap_eV": 3.35, "band_gap_with_spin_orbit_eV": 3.24, "magnetic_order": "none"}, "notes_on_the_results": {"notes": ["At their nearest, the two edges' k-points lie 0.26 Å⁻¹ apart.", "The remaining notes are on the crystal's structure and ground state.", "The ground state's band edges weren't searched for again with spin–orbit coupling, so its gap with that may be too wide."], "on_the_method": {"known_error": "In our tests on 35 oxides of early transition metals to which it gave over 4 eV, HSE06's gap was always wider than the measured one, mostly an edge of absorption, by 1.0 eV on average."}}, "run_times": {"this_property": ["HSE06 single point with band energies (52 atoms, 8 k-points, bands at 6 k-points): 48 s on 32 vCPUs (AMD EPYC).", "HSE06 single point with band energies (52 atoms, 6 k-points, bands at 1 k-point): 34 s on 16 vCPUs (AMD EPYC).", "HSE06+SOC single point with band energies (52 atoms, 6 k-points, bands at 1 k-point): 2.5 min on 32 vCPUs (AMD EPYC).", "Together these used 1.9 vCPU-hours."]}}